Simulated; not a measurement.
{"formula": "Y", "space_group": "P6_3/mmc", "property": "magnetic moments under pressure", "method": {"name": "r²SCAN, from cells of slightly less and more volume with the shape and atoms relaxed, at 0 K", "program": "dft", "known_error": "In our tests of r²SCAN on three strongly magnetic metals, the net moment's fall with pressure was within 12% of the measured one in two of them, but three times too small in YFe₂, and in 29 crystals whose d ln m/d ln V was 1 or more, another meta-GGA found no magnetic order in half, and typically differed by a factor of two in the rest."}, "notes": ["The remaining notes are on the crystal's structure and ground state.", "r²SCAN can give a metal moments that are too large, or that the real one lacks, and can choose the wrong order."], "caution": "The crystal's structure or ground state is in some doubt; see the notes after the results.", "structure": {"cell": {"a": 3.641, "c": 5.879}, "sites": [["Y", "2c", "1/3", "2/3", 0.25]], "relaxed_in": "r²SCAN", "starting_structure": "a measured one from the Crystallography Open Database"}, "values": {"log_moment_slope_with_log_volume": 0.36, "hydrostatic_bulk_modulus_GPa": 41.0}, "measured": ["The measured bulk modulus is 41.2 GPa (quoted by Patel et al., arXiv:2502.07686, 2025).", "Crystals usually soften as they warm, so a modulus that is measured at room temperature tends to lie below the true one at 0 K.", "Measured: bulk modulus 41.2 GPa (hexagonal).", "Measured: bulk modulus 41 GPa (298 K).", "Measured: bulk modulus 41.2 GPa (CRC Handbook value)."], "ground_state": {"method": "r²SCAN", "program": "dft", "energy_above_hull_meV_per_atom": 0, "magnetic_order": "ferromagnetic"}, "notes_on_the_results": {"notes": ["With 2% less and more volume (steps of 0.02 in ln V), and the shape and atoms relaxed, in the same magnetic order, the pressure changes by +0.84 and −0.80 GPa, which is a bulk modulus of 41.0 GPa. Each 1% of volume changes a by 0.31% and c by 0.38%.", "The integral of the spin density's size, which is 0.72 μB per atom, changes by −0.83% when squeezed and by +0.61% when stretched, so d ln m/d ln V is 0.36. The net moment changes by −0.005 and +0.004 μB per formula unit.", "The remaining notes are on the crystal's structure and ground state.", "Learned potentials relaxed some other structures of this formula and put them higher, and DFT didn't calculate them, so one may still be lower."]}, "run_times": {"this_property": ["r²SCAN relaxation in a fixed cell, 7 runs (2 atoms, 3,888 k-points, spin-polarised, 1 step): 6 to 12 s each on 16 vCPUs, summing to 71 s."]}}